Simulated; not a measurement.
{"formula": "Nd3Te4", "space_group": "I-43d", "property": "relaxed structure and ground state", "method": {"name": "BEEF-vdW", "program": "VASP 6.6.1", "in_general": "The crystal is relaxed with density functional theory in VASP, a plane-wave PAW code, using BEEF-vdW, a nonlocal van der Waals functional that was trained on molecules, solids and surfaces, with spin. DFT starts from a learned potential's guess (PET-MAD or PET-OMat) where that lies near the starting structure, and from the starting structure too where the guess goes far. A few collinear magnetic orders are tried wherever a moment survives, and the relaxation keeps the starting symmetry unless such an order lowers it. All this is at 0 K, for perfectly ordered crystals, without zero-point energy, spin–orbit coupling or a Hubbard U. VASP gives the energies, forces and stresses, and our own optimiser moves the atoms and the cell, with the stress corrected for the finite cutoff.", "caveats": ["Holding 4f in the core can leave false steps in formation energy against La and Lu, which keep it in the valence. We haven't measured them in BEEF-vdW. A frozen 4f shell overstates the lanthanides' contraction. In our r²SCAN tests against measured cells, insulators' volumes were typically 2% too large with Pr or Nd and 1 to 2% too small with Dy to Tm, against 0.5% too large with Y, La or Lu.", "Our PAW files hold the 4f electrons of Nd in the core, as those of a trivalent ion, so its 4f moments and levels are left out unless a method treats that shell by name."]}, "notes": ["Nd is calculated as trivalent, with its 4f electrons held in the core, so their moment and levels are left out.", "Holding 4f in the core can leave false steps in formation energy against La and Lu, which keep it in the valence. We haven't measured them in BEEF-vdW. A frozen 4f shell overstates the lanthanides' contraction. In our r²SCAN tests against measured cells, insulators' volumes were typically 2% too large with Pr or Nd and 1 to 2% too small with Dy to Tm, against 0.5% too large with Y, La or Lu."], "values": {"volume_Å3_per_atom": 31.59, "density_g_per_cm3": 7.08, "formation_energy_eV_per_atom": -1.399, "band_gap_eV": 0.0, "magnetic_order_without_4f_moments": "none"}, "structure": {"cell": {"a": 9.6}, "sites": [["Nd", "12a", 0.375, 0, 0.25], ["Te", "16c", 0.0734, 0.0734, 0.0734]], "relaxed_in": "BEEF-vdW", "starting_structure": "a measured one from the Crystallography Open Database", "before_relaxation": {"space_group": "I-43d", "cell": {"a": 9.43}, "sites": [["Nd", "12a", 0.375, 0, 0.25], ["Te", "16c", 0.083, 0.083, 0.083]]}}, "measured": ["Measured at an unlisted temperature: a = 9.430 Å (Inorganic Materials (USSR) 2, 1506, 1966; COD 1539507). The relaxed volume is 5.5% larger. In the measured cell, the relaxed fractional coordinates put every atom within 0.16 Å of its measured place."], "notes_on_the_results": {"notes": ["Relaxed Nd₃Te₄: space group I-43d, 14 atoms in the primitive cell, 31.59 Å³ per atom, 7.08 g/cm³", "Neighbours: Nd has 8 Te (4 at 3.22 and 4 at 3.43 Å). Te has 6 Nd (3 at 3.22 and 3 at 3.43 Å).", "Formation energy: −1.399 eV per atom, from double hcp Nd (space group P6_3/mmc) and trigonal Te (space group P3_121).", "Magnetism: no moments. No lower state came from starting with parallel spins. Nd's 4f moment is left out, since its 4f electrons are held in the core.", "Band gap (BEEF-vdW): none, so it is a metal. The density of states at the Fermi level, averaged over about 0.1 eV, is 0.77 per eV per atom."]}, "run_times": {"this_calculation": ["VASP, BEEF-vdW single point, 4 runs (14 atoms): from 56 s (4×4×4 k-mesh, light settings) to 2.6 min (4×4×4 k-mesh, spin-polarised, light settings) on 16 vCPUs, summing to 6.4 min.", "The learned potential PET-OMat, finite-difference Hessian to precondition DFT's relaxation (14 atoms): 8 s on 4 vCPUs (Intel Xeon).", "VASP, BEEF-vdW relaxation (14 atoms, 4×4×4 k-mesh, 3 steps): 7.2 min on 16 vCPUs (AMD EPYC).", "VASP, BEEF-vdW single point with band energies (14 atoms, 5×5×5 k-mesh, bands at 32 k-points): 1.8 min on 16 vCPUs (Intel Xeon).", "Together these used 4.1 vCPU-hours."]}}